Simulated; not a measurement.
{"step": "CHC* → C2* + H*", "face": "W(110)", "about": "Part of a network of reactions for the thermal atomic layer deposition of W on itself. The slab was cut from the crystal at rev-vdW-DF2's lattice (a = 3.172 Å), and is 6.7 Å thick, with its lowest 50% of atoms held. In rev-vdW-DF2's tests of this slab with Cl, CO and an adatom, a finer k-mesh than the energies' moved an energy of adsorption by up to 0.04 eV (2.1%), a wider cell (where the site was the same) by 0.010 eV (0.5%), and more held layers by 0.02 eV (0.8%), where the percentages are of those energies' mean size.", "method": "Plane-wave PAW DFT in our DFT code. rev-vdW-DF2 made the structures and vibrations, from starts that learned potentials proposed, and r²SCAN+rVV10, optB88-vdW and RPBE are single points on those structures. optB88-vdW is close kin to rev-vdW-DF2, so their agreement shows little, and RPBE has no dispersion, so it binds large fragments too weakly. A star marks what is adsorbed. Each fragment is alone in its cell on a clean face, where a film that grows is crowded and rough. Energies are electronic, with no zero-point energy unless they say so. The slab is W64, with its lowest 32 atoms held, in a cell of 1.14 nm² by 22.5 Å, with a dipole correction. Its k-mesh is 3×3 for structures and 3×3 for energies, which are extrapolated from a Gaussian smearing of 0.2 eV. Each energy had a search for lower electronic states. rev-vdW-DF2's also tested for a magnet, and the other methods have spin only where it found one. Wavenumbers are with the slab held still, so by the reduced mass the stretch of a bond to one of its atoms is too low, by up to about half where that atom is much the lighter. Reactants and products are each at their lowest found, and apart, from runs that aren't among those timed here. Atoms count as bonded within 1.22 times the sum of their covalent radii plus 0.1 Å, and hollows of different stacking aren't told apart.", "search": "The learned potential PET-MAD began 18 scans and 40 guesses with the bonds half made, and refined the lowest, which it also tried at 24 other places. Another learned potential climbed from 32 copies of the lowest tops. DFT tried 3 of the lowest paths, and a lower one may exist. Moves between sites and conformers are taken to be faster than the step. One calculator jumped between all these structures, which is the likely cause of any warning on its trajectory's energy.", "known_errors": ["Against 15 barriers of small molecules on Ru, Rh, Ir and NiAl, derived from measurements (three are those of functionals that match molecular beams, one of them RPBE), the mean absolute error was 0.41 eV (46% of the mean size) in rev-vdW-DF2, 0.50 (55%) in r²SCAN+rVV10, 0.35 (39%) in optB88-vdW and 0.16 (18%) in RPBE. On average rev-vdW-DF2 put the 7 from the gas 0.56 eV (77%) too low, the 5 splittings on the surface 0.29 eV (31%) too low and the 3 recombinations 0.28 eV (22%) too high. In rev-vdW-DF2, 29 differences between them of over 0.2 eV (0.87 on average) were 58% off, and 86% had the right sign. So rev-vdW-DF2 missed our pass mark (0.2 eV and 25%, with differences under 50% off and 85% right in sign). RPBE met it. Trends between faces are barely tested. No measured case had a halogen, a precursor or a large ligand, or was on Mo or a silicide.", "A random 162 steps were searched again on PET-MAD alone, about three times as hard and from another seed. In rev-vdW-DF2 its top was over 0.1 eV lower (about 14% of a typical barrier) in 24, and that much higher in 11. Only 10 of the lower ones were converged saddles that lead to the products, and those were at most 0.5 eV lower.", "As a test of the program alone, VASP made r²SCAN+rVV10 single points on the same structures for 1099 steps of smaller fragments without spin. Its barriers differed from our DFT code's by a mean 0.004 eV (0.6% of their mean size), and by at most 0.03."], "outcome": "The top is a saddle that was converged on DFT's forces, with a negative curvature along its mode. DFT relaxations from its two sides gave the structures before and after it. Those could stop at 0.05 eV/Å, so either may be a shelf and no true minimum.", "top_above_the_reactants_eV": {"rev-vdW-DF2": 1.0, "r²SCAN+rVV10": 1.04, "optB88-vdW": 1.04, "RPBE": 1.08, "range": "0.08 eV, 8% of their mean size (0.04 eV without RPBE)"}, "reaction_energy_eV": {"rev-vdW-DF2": -0.15, "r²SCAN+rVV10": -0.28, "optB88-vdW": -0.13, "RPBE": -0.12, "range": "0.16 eV, 94% of their mean size (0.15 eV without RPBE)", "signs": "agree"}, "rates": {"about": "By transition-state theory, at kT/h over the highest in free energy of the top and the two sides, with no tunnelling, diffusion or count of equivalent paths. Where two fragments meet, a constant is per site, and is to be multiplied by both coverages. The adsorbate's atoms vibrate harmonically on a rigid slab, with imaginary modes and those under 50 cm⁻¹ raised to that, which understates the entropy of what is loosely bound.", "°C": [200, 300, 400], "forward": {"rev-vdW-DF2_zero_point_change_to_the_top_eV": -0.15, "rev-vdW-DF2_prefactor_over_the_top_at_300_°C_per_s": "1.1e+13", "log10_rate_constant_per_s": {"rev-vdW-DF2": [3.8, 5.5, 6.7], "r²SCAN+rVV10": [3.5, 5.2, 6.4], "optB88-vdW": [3.5, 5.2, 6.4], "RPBE": [3.0, 4.9, 6.1], "range": [0.8, 0.6, 0.6], "range_without_RPBE": [0.3, 0.3, 0.3]}}, "backward": {"rev-vdW-DF2_zero_point_change_to_the_top_eV": -0.05, "rev-vdW-DF2_prefactor_over_the_top_at_300_°C_per_s": "1.4e+13", "log10_rate_constant_per_s": {"rev-vdW-DF2": [1.3, 3.4, 4.9], "r²SCAN+rVV10": [-0.4, 2.0, 3.7], "optB88-vdW": [1.1, 3.3, 4.8], "RPBE": [0.8, 3.0, 4.6], "range": [1.7, 1.4, 1.2], "range_without_RPBE": [1.7, 1.4, 1.2]}}}, "in_rev-vdW-DF2": {"apart": {"CHC*": "C to 3 W (×2)", "C2*": "C to 3 W (×2)", "H*": "H to 3 W"}, "along_the_path": {"before": {"eV_against_the_top_on_the_structures_mesh": -1.01, "parting_C2–H3_Å": 1.1, "bonded": "C to 3 W (×2)"}, "top": {"eV_against_the_top_on_the_structures_mesh": 0.0, "parting_C2–H3_Å": 1.61, "bonded": "C to 3 W (×2); H to 1 W"}, "after": {"eV_against_the_top_on_the_structures_mesh": -1.15, "parting_C2–H3_Å": 3.22, "bonded": "C to 3 W (×2); H to 3 W"}}, "at_the_top": {"bonds_to_the_slab_Å": {"C1–W(s)": [2.08, 2.24, 2.24], "C2–W(s)": [2.02, 2.2, 2.2], "H3–W(s)": [1.84]}, "own_bonds_Å": {"C1–C2": 1.36}, "bader_charge_e": -1.59, "bader_charges_e": {"C1": -0.73, "C2": -0.75, "H3": -0.11}, "work_function_eV": {"clean": 5.02, "with_it": 5.05}, "d_band_centre_of_the_bonded_atoms_when_clean_eV": 0.0, "largest_move_of_a_slab_atom_Å": 0.15, "wavenumbers_cm-1": "1038i 377 421 452 465 482 607 1339 1562", "structure_Å": "C1 0.00 0.00 1.39; C2 1.11 -0.78 1.30; H3 2.32 -1.64 1.95; W(s) -0.40 -1.72 0.00; W(s) -1.34 0.94 0.11; W(s) 1.49 0.95 0.00; W(s) 2.45 -1.73 0.11"}}, "run_times": ["a search for a fragment's poses with the learned potential PET-MAD (67 atoms): 76 s on 16 vCPUs (AMD EPYC).", "a search for a step's saddles with the learned potential PET-MAD (67 atoms): 326 s on 16 vCPUs (Intel Xeon).", "rev-vdW-DF2 search for a saddle and its ends in our DFT code, with the learned potential PET-MAD choosing the steps, 2 runs (67 atoms): 591 to 789 s each on 16 vCPUs (AMD EPYC, Intel Xeon).", "rev-vdW-DF2 relaxation of a slab in our DFT code (64 atoms): 78 s on 16 vCPUs (Intel Xeon).", "rev-vdW-DF2 single point on a slab in our DFT code, with a search for lower electronic states, 3 runs (64 to 67 atoms): 35 to 337 s each on 16 vCPUs (AMD EPYC).", "r²SCAN+rVV10 single point on a slab in our DFT code, with a search for lower electronic states, 2 runs (64 to 67 atoms): 196 to 433 s each on 16 vCPUs (Intel Xeon).", "optB88-vdW single point on a slab in our DFT code, with a search for lower electronic states, 2 runs (64 to 67 atoms): 54 to 75 s each on 16 vCPUs (AMD EPYC).", "RPBE single point on a slab in our DFT code, with a search for lower electronic states, 2 runs (64 to 67 atoms): 36 to 44 s each on 16 vCPUs (AMD EPYC).", "searches for saddles and their ends with a learned potential, and not DFT (67 atoms): 18 s on one shared H100.", "rev-vdW-DF2 force constants of an adsorbate by finite differences in our DFT code (67 atoms): 821 s on 16 vCPUs (Intel Xeon)."]}